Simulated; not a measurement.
{"formula": "Fe3Al", "space_group": "Immm", "property": "phonon-limited electrical resistivity", "method": {"name": "Harmonic phonons and their coupling to each spin's electrons by linear response in PBEsol, without spin–orbit coupling, and then the Boltzmann equation with the spins held in the ground state's order, whose result our own script scales to the converged plasma energies", "program": "dft", "known_error": "It leaves out magnons and disorder of the spins, and in our tests it gave 0.24 to 0.79 times the measured resistivities of seven magnets that are ordered at 300 K, and Fe's current a polarisation of 21%, against 77% measured in a film (arXiv:2412.20531)."}, "notes": ["The mesh of phonons stands for a supercell 11 Å wide.", "The resistivity that is given without an axis is the inverse of the conductivity's mean over directions, any mean free path is a mean too, and each plasma energy a root mean square.", "The current is shared between the spins by Ziman's formula, as if only phonons scattered, and no collision flipped a spin.", "Magnons and disorder of the spins are left out. They add to the resistivity and mix the two spins' currents, the more so the nearer the ordering temperature is, which isn't calculated here.", "A magnet's phonons are interpolated plainly, with no correction from the mesh for the Fermi surface, which can put λ a fifth or more off.", "These numbers are for spins that are held in order, which can itself make directions differ. If the real crystal orders only below 300 K, or not at all, then at 300 K its current isn't polarised, and any disordered moments may scatter more than the phonons do.", "It's in PBEsol since we don't run r²SCAN's linear response on magnets.", "The remaining notes are on the crystal's structure and ground state.", "r²SCAN puts the magnetic metals Cr, Fe and Co too low in energy beside many of their compounds, so one that has been made can seem unstable, most of all where that element is among its competing phases.", "r²SCAN can give a metal moments that are too large, or that the real one lacks, and can choose the wrong order."], "caution": "Some of these results are doubtful; see the notes after them.", "values": {"resistivity_300K_microohm_cm": 25, "resistivity_by_axis_300K_microohm_cm": {"a": 22, "b": 25, "c": 28}, "current_weighted_mean_free_path_300K_nm": 6.1, "currents_spin_polarisation_towards_the_majority_percent": 67, "largest_size_of_that_polarisation_along_any_direction_percent": 70, "carriers_by_spin": {"majority": {"plasma_energy_eV": 3.3, "states_at_fermi_level_per_eV_per_atom": 0.41, "electron_phonon_coupling_lambda": 0.29, "transport_electron_phonon_coupling": 0.29}, "minority": {"plasma_energy_eV": 2.4, "states_at_fermi_level_per_eV_per_atom": 0.65, "electron_phonon_coupling_lambda": 0.74, "transport_electron_phonon_coupling": 0.74}}}, "measured": ["Measured on Fe3Al (Fm-3m): resistivity 80 μΩ cm."], "structure": {"cell": {"a": 3.018, "b": 4.052, "c": 7.977}, "sites": [["Fe", "2a", 0, 0, 0], ["Fe", "4j", 0.5, 0, 0.2405], ["Al", "2c", 0.5, 0.5, 0]], "relaxed_in": "r²SCAN", "starting_structure": "a calculated one from the Alexandria database"}, "ground_state": {"method": "r²SCAN", "program": "dft", "energy_above_hull_meV_per_atom": 19, "magnetic_order": "ferromagnetic"}, "notes_on_the_results": {"notes": ["The values aren't for the structure given, but for the one to which it relaxes again in PBEsol, where its volume is 6.2% smaller and its cell's proportions change by 2%. The moments within its atoms' spheres are 23% below the ground state's, and its net moment is 5.92 μB per formula unit, against the ground state's 7.43.", "Any mean free path isn't scaled to the converged plasma energies, and its convergence wasn't checked. With an eighth of the points on the mesh for the Fermi surface, the resistivity differs by up to 3%. For any spin that carries much of the current, the full mesh's density of states is within 3% of the converged one. The phonons' own mesh wasn't refined. At q = (0, 0.5, 0.5) and q = (0.5, 0, 0.5) in the reciprocal axes of the cell that is given, where a distortion would double the primitive cell, the phonons are merely interpolated, so an instability there could be missed.", "The remaining notes are on the crystal's structure and ground state.", "The crystal lies 19 meV per atom above another structure of this formula, one from our own calculations in space group R-3m."]}, "run_times": {"this_property": ["PBEsol single point (4 atoms, 192 k-points, spin-polarised): 5 s on 4 vCPUs (Intel Xeon).", "PBEsol relaxation (4 atoms, 768 k-points, spin-polarised, 10 steps): 19 s on 4 vCPUs (Intel Xeon).", "PBEsol relaxation (4 atoms, 5,184 k-points, spin-polarised, 6 steps): 19 s on 16 vCPUs (Intel Xeon).", "PBEsol DFPT electron–phonon coupling with its ground state and Boltzmann resistivity (4 atoms, 864 k-points, 32-point q-mesh, 16,384-point fine k- and q-mesh, spin-polarised): 23 min on 60 vCPUs (Intel Xeon).", "Together these used 23 vCPU-hours."]}}